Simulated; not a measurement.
{"formula": "Cs2LiCaCl5", "space_group": "Cmc2_1", "property": "refractive index and optical absorption", "method": {"name": "r²SCAN+rVV10 by independent particles, moved to HSE06's gap, without excitons, local fields, phonons or spin–orbit coupling", "program": "dft", "known_error": "In our tests on 54 crystals with direct gaps over 1.2 eV, it missed the refractive index measured below the gap by 3% on average, while Abbe numbers were about a quarter too high, and absorption near the edge was often only half the measured."}, "notes": ["The onsets rest on HSE06's gap, which is too narrow in such halides, and leave out excitons, which lower a real edge and so take back part of that error. In our tests on five, that gap lay from 1.5 eV under the measured edge of absorption to 0.3 above it.", "Coordinates of k are in the reciprocal axes of the conventional cell.", "The remaining notes are on the crystal's structure and ground state.", "The gap of a halide in r²SCAN+rVV10 is typically 25 to 35% too narrow, by our tests."], "values": {"refractive_index_at_long_wavelengths": 1.62, "electronic_permittivity": 2.62, "refractive_index_at_589_nm": 1.64, "refractive_index_at_589_nm_by_polarisation": {"along a": 1.64, "along b": 1.64, "along c": 1.63}, "birefringence_at_long_wavelengths": 0.013, "birefringence_at_589_nm": 0.014, "abbe_number": 50, "onset_of_direct_absorption_at_1_per_μm_eV": 6.68, "onset_above_band_gap_eV": 0.23, "onset_of_direct_absorption_at_10_per_μm_eV": 7.48, "direct_absorption_at_589_nm_per_μm": 0, "efficiency_of_an_ideal_solar_cell_0.5_μm_thick_by_direct_absorption_percent": 0.0}, "structure": {"cell": {"a": 4.216, "b": 19.568, "c": 13.572}, "sites": [["Cs", "4a", 0, 0.1074, 0], ["Cs", "4a", 0, 0.1276, 0.3781], ["Li", "4a", 0, 0.436, 0.235], ["Ca", "4a", 0, 0.2078, 0.6694], ["Cl", "4a", 0, 0.0679, 0.6478], ["Cl", "4a", 0, 0.2845, 0.0384], ["Cl", "4a", 0, 0.3138, 0.301], ["Cl", "4a", 0, 0.3425, 0.6861], ["Cl", "4a", 0, 0.4956, 0.378]], "relaxed_in": "r²SCAN+rVV10", "starting_structure": "a calculated one from the Alexandria database"}, "ground_state": {"method": "r²SCAN+rVV10", "program": "dft", "energy_above_hull_meV_per_atom": 40, "magnetic_order": "none"}, "notes_on_the_results": {"notes": ["Every transition is moved up by 0.87 eV, which makes the least direct gap 6.45 eV, as in HSE06. That is also its band gap.", "The transition across r²SCAN+rVV10's least direct gap, at the zone-boundary point k = (0, 1, 0), is weak: its Kane energy 2|p|²/m is 0.01 eV, as a mean over polarisations (0.04 along a, 0.00 along b and 0.00 along c). The first transition at that point whose mean Kane energy is 1 eV or more lies 0.99 eV higher.", "Some polarisation reaches 1 per μm at 6.57 eV, and at 6.74 eV all of them do, a spread of 0.17 eV. By axis, it is first reached at 6.57 eV along a, 6.69 eV along b and 6.74 eV along c. In between, the strongest absorption falls back to 1.6 per μm, at 6.71 eV.", "Up to 13 eV, the mean ε₂, smoothed by 0.1 eV, has peaks of 3.0 at 8.3 eV and 3.8 at 9.7 eV."]}, "run_times": {"this_property": ["HSE06 single point with band energies (18 atoms, 10 k-points, bands at 5 k-points): 23 s on 16 vCPUs (Intel Xeon).", "r²SCAN+rVV10 single point with independent-particle optics (18 atoms, 40 k-points, 20-point k-mesh for the optics, 182 bands, k·p interpolation between the k-points): 2.4 min on 4 vCPUs (Intel Xeon).", "r²SCAN+rVV10 single point with independent-particle optics (18 atoms, 40 k-points, 1 k-point for the optics, 70 empty bands): 90 s on 4 vCPUs (Intel Xeon).", "Together these used 22 vCPU-minutes."]}}